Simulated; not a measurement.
{"formula": "CeBr2Cl2", "space_group": "P2/c", "property": "orbital make-up of the electronic states", "method": {"name": "r²SCAN+rVV10, with Löwdin's projections of the states", "program": "our DFT code", "known_error": "In our tests on 61 crystals, our DFT code and VASP agreed within 0.05 eV on a centre and 1 point on a share nine times in ten, but another choice of orbitals often changes a share by 10 to 60% of itself, and typically moves a centre by 0.1 eV, or by 0.3 for an early metal's d and 0.7 for a metal's p."}, "notes": ["Our DFT code projects the states on free atoms' orbitals, made orthogonal by Löwdin's method, and our own script averages over energy, so counts and shares are approximate.", "A shell's centre is the mean energy of the middle 80% of its filled states, over all its element's atoms, and its marks are the means around their 10% and 90% points. Its count includes its share of the bonds, so a formally empty shell has one too.", "Energies are from the valence-band top, and states are counted down to −12 eV, or −17 for Ce 5d, Br 4p and Cl 3p. A shell may have gaps between its marks, so its centre is a mean and needn't be a level. Weight in a distant band can pull a mark far out, and the centre too.", "The shares of the highest filled and the lowest empty state are means over any states that are degenerate with them. Those within 0.3 eV can differ, since a flatter band nearby can outweigh that state.", "The rest of the states lies in shells that aren't named, such as most elements' outer s, or in no orbital, as between the atoms. Most metals' empty p shells aren't projected on, so their neighbours' counts and shares take in part of that weight.", "The d shell of Ce is wide enough to take in part of the neighbours' states, so its weight in the filled states can be too high.", "These states are calculated without spin–orbit coupling, which would split Br 4p and Ce 4f.", "The remaining notes are on the crystal's structure and ground state.", "The gap of a halide in r²SCAN+rVV10 is typically 25 to 35% too narrow, by our tests."], "values": {"filled_shells": {"Ce 5d": {"electrons_per_atom": 2.0, "centre_eV": null, "lower_mark_eV": null, "upper_mark_eV": -0.6}, "Ce 4f": {"electrons_per_atom": 1.0, "centre_eV": -0.91, "lower_mark_eV": -2.1, "upper_mark_eV": -0.1}, "Br 4p": {"electrons_per_atom": 5.2, "centre_eV": -0.78, "lower_mark_eV": -1.9, "upper_mark_eV": -0.1}, "Cl 3p": {"electrons_per_atom": 5.3, "centre_eV": -2.26, "lower_mark_eV": -3.1, "upper_mark_eV": -1.3}}, "shares_within_0.3_eV_of_the_valence_band_top_percent": {"Br 4p": 84, "Ce 4f": 7, "Cl 3p": 5, "Ce 5d": 3, "the rest": 1}, "shares_within_0.3_eV_of_the_conduction_band_bottom_percent": {"Ce 4f": 96, "Br 4p": 2, "Cl 3p": 1}, "shares_of_the_highest_filled_state_percent": {"Br 4p": 82, "Ce 4f": 10, "Cl 3p": 7, "the rest": 1}, "shares_of_the_lowest_empty_state_percent": {"Ce 4f": 100}}, "structure": {"cell": {"a": 6.612, "b": 7.768, "c": 6.816, "beta": 109.66}, "sites": [["Ce", "2e", 0, 0.1583, 0.25], ["Br", "4g", 0.2658, 0.3811, 0.5024], ["Cl", "4g", 0.2328, 0.1048, 0.9965]], "relaxed_in": "r²SCAN+rVV10", "starting_structure": "a calculated one, made by putting other elements into a structure from the Materials Project or the Crystallography Open Database and relaxing it with the learned potential PET-OMat"}, "ground_state": {"method": "r²SCAN+rVV10", "program": "our DFT code", "energy_above_hull_meV_per_atom": 92, "magnetic_order": "none"}, "notes_on_the_results": {"notes": ["Part of Ce 5d lies far down, among the s bands, which pull its lower mark down to −13.7 eV, and can pull its centre too, which comes out at −3.43 eV, so neither is given as a value."]}, "run_times": {"this_property": ["Our DFT code, r²SCAN+rVV10 single point with density of states (10 atoms, 4×4×4 k-mesh, 567-point k-mesh for the density of states): 48 s on 16 vCPUs (Intel Xeon)."]}}